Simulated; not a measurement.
{"property": "segregation of a dopant, solute or vacancy to a planar fault", "host": "Re", "host_structure": "hcp", "fault": "I2 stacking fault on (0 0 0 1)", "guest": "Au on a site of Re", "series": ["Guests on sites of Re at the I2 stacking fault on (0 0 0 1) in hcp Re"], "definition": "A segregation energy is that of the cell with the guest at a site, less that with it at the reference, 12.3 Å from the fault's middle. A negative one means that the fault binds the guest.", "method": "r²SCAN, with plane waves and PAW, in a fixed periodic cell of 144 sites, in which the faults lie 27 Å apart and the guest 9.6 Å from its images. The learned potential PET-MAD, which knows no charge, relaxed 15 starts, with the guest or its neighbours pushed off each site. r²SCAN relaxed every atom, from each ideal site, keeping each start's symmetry. The plane waves faded out smoothly about a cutoff of 420 eV, with Gaussian smearing of 0.2 eV, and energies are taken to zero width. It was relaxed on 4×4×1 k-points, and its energy is on 7×7×2. The DFT code's search for lower electronic states ran on each final structure, on the coarser mesh, and included magnetic ones. PBEsol and RPBE repeated the main sites as single points on r²SCAN's structures, at 330 and 330 eV. The structures were scaled by 0.997 for PBEsol and 1.009 for RPBE, which brings the pure host to that functional's own volume. There is no spin–orbit coupling, and no vibration or temperature. Neighbours are listed out to 3.34 Å, or to 1.22 times the nearest one's distance if that is more.", "known_errors": "No segregation energy has been checked directly. The changes that they imply in an intrinsic fault's energy missed their check against four measured alloys of Cu and Ag, with 5 to 10% of solute: all fell, as measured, but the median error was 75% (8 mJ/m²), and the three of Cu fell too far. Wider or longer cells, or denser k-meshes, moved the energies of ten substitutional solutes in nonmagnetic elemental metals by 0.005 eV (5%) on average, and at most by 0.02. Larger cells weren't tried in compounds. A search with three times the starts and no symmetry changed one of 13 cases drawn at random, none of them an interstitial, by over 0.01 eV. That was Ni in TiN, by 0.06, which can leave its site in several directions. A metal's expansion is an estimate, corrected by the finer mesh's stress and a guessed stiffness, and can differ by 0.05 Å from its relaxed structure's.", "segregation_energy_on_the_site_nearest_the_fault's_middle_eV": {"r2SCAN": 0.24, "PBEsol": 0.211, "RPBE": 0.189}, "agreement": "The methods agree on the sign. They span 0.051, or 24% of their mean size.", "lowest_site_near_the_fault": {"height_ang": -5.58, "segregation_energy_eV": {"r2SCAN": 0.03, "PBEsol": 0.034, "RPBE": 0.03}}, "sites": [{"height_ang": -1.11, "segregation_energy_eV": {"r2SCAN": 0.24, "PBEsol": 0.211, "RPBE": 0.189}, "r2SCAN": {"without_the_guest": {"stacking": "cubic", "neighbours_ang": "3 Re at 2.731, 9 Re at 2.759", "bader_charge_e": -0.03}, "neighbours_ang": "3 Re at 2.771, 8 Re at 2.790, 1 Re at 2.794", "move_off_the_site_ang": 0.02, "bader_charge_e": -0.74, "segregation_on_the_coarser_mesh_eV": 0.264}}, {"height_ang": -3.36, "segregation_energy_eV": {"r2SCAN": 0.101, "PBEsol": 0.099, "RPBE": 0.081}, "r2SCAN": {"without_the_guest": {"stacking": "hexagonal", "neighbours_ang": "3 Re at 2.728, 9 Re at 2.759", "bader_charge_e": 0.03}, "neighbours_ang": "3 Re at 2.754, 3 Re at 2.779, 6 Re at 2.786", "move_off_the_site_ang": 0.01, "bader_charge_e": -0.75, "segregation_on_the_coarser_mesh_eV": 0.138}}, {"height_ang": -5.58, "segregation_energy_eV": {"r2SCAN": 0.03, "PBEsol": 0.034, "RPBE": 0.03}, "r2SCAN": {"without_the_guest": {"stacking": "hexagonal", "neighbours_ang": "3 Re at 2.728, 3 Re at 2.749, 6 Re at 2.759", "bader_charge_e": 0.0}, "neighbours_ang": "3 Re at 2.757, 3 Re at 2.763, 6 Re at 2.782", "move_off_the_site_ang": 0.01, "bader_charge_e": -0.78, "segregation_on_the_coarser_mesh_eV": 0.059}}, {"height_ang": -10.04, "segregation_energy_eV": {"r2SCAN": 0.012}, "r2SCAN": {"without_the_guest": {"stacking": "hexagonal", "neighbours_ang": "3 Re at 2.735, 3 Re at 2.747, 6 Re at 2.759", "bader_charge_e": 0.0}, "neighbours_ang": "2 Re at 2.757, 4 Re at 2.762, 6 Re at 2.781", "move_off_the_site_ang": 0.01, "bader_charge_e": -0.78, "segregation_on_the_coarser_mesh_eV": 0.028}}, {"height_ang": -12.28, "role": "the reference", "stands_at_eV": 0.0, "r2SCAN": {"without_the_guest": {"stacking": "hexagonal", "neighbours_ang": "3 Re at 2.735, 3 Re at 2.747, 6 Re at 2.759", "bader_charge_e": 0.0}, "neighbours_ang": "2 Re at 2.757, 4 Re at 2.762, 6 Re at 2.781", "move_off_the_site_ang": 0.01, "bader_charge_e": -0.78}}], "change_in_the_fault's_energy_for_each_percent_of_those_sites_mJ_per_m2": {"about": "It's an estimate for dilute guests spread at random, with no segregation. One part sums the energies on the 6 atomic planes of Re nearest the fault, and is uncertain by about 1.8, from the reference alone. The other is from the clean fault's energies in the DFT code under biaxial strains of ±2%, as each per cent changes the lattice by +0.029%, taken as alike along all axes.", "r2SCAN": 18.0, "its_parts": {"from_the_sites": 18.1, "from_the_lattice": -0.1}}, "relaxation_volume_at_the_reference_from_the_cell's_pressure_r2SCAN_ang3": 1.3, "clean_fault_r2SCAN": {"energy_mJ_per_m2": 201, "expansion_along_the_normal_ang": 0.01, "volume_for_each_site_ang3": 14.71}, "perfect_crystal_r2SCAN": {"space_group": "P6_3/mmc (194)", "unstrained_cell_to_which_the_indices_refer": {"a_ang": 2.759, "b_ang": 2.759, "c_ang": 4.461, "alpha": 90.0, "beta": 90.0, "gamma": 120.0}, "bulk_modulus_at_fixed_shape_and_sites_GPa": 387}, "structures_r2SCAN": {"about": "The atoms are those nearest the guest, in Å from it, with z along the fault's normal.", "cell_ang": [[8.276, -4.778, 0.0], [0.0, 9.557, 0.0], [-1.379, -0.796, 26.776]], "at_a_height_of_-1.11_ang": ["Au 0.000 0.000 0.000", "Re -1.385 -0.800 -2.261", "Re 0.003 1.602 -2.262", "Re 1.389 -0.798 -2.262", "Re 0.000 -1.612 2.275", "Re -1.396 0.807 2.275", "Re 1.393 -2.417 0.000", "Re -1.397 2.414 0.000", "Re 1.397 2.417 -0.003", "Re 2.791 0.001 -0.003", "Re -1.396 -2.417 -0.002", "Re -2.792 -0.001 -0.002", "Re 1.401 0.809 2.278", "Re -2.754 -1.590 2.232", "Re 2.756 -1.589 2.233", "Re 0.002 3.181 2.233", "Re 0.002 -3.195 -2.228", "Re -2.766 1.600 -2.228", "Re 2.772 1.600 -2.232", "Re -0.002 -0.001 -4.499", "Re -1.383 -0.798 4.480", "Re -0.003 1.593 4.489", "Re 1.378 -0.800 4.489", "Re 4.132 2.385 0.041", "Re 0.000 -4.774 0.040", "Re -4.134 2.387 0.040", "Re -1.374 3.993 -2.234", "Re 2.771 -3.186 -2.234", "Re 4.147 -0.803 -2.234", "Re 1.378 3.993 -2.234"], "at_the_reference": ["Au 0.000 0.000 0.000", "Re 1.383 0.798 -2.246", "Re 1.387 0.801 2.246", "Re -0.005 -1.609 2.245", "Re -0.006 -1.607 -2.246", "Re -1.396 0.800 2.245", "Re -1.395 0.798 -2.246", "Re 1.358 -2.426 -0.009", "Re -1.422 2.389 -0.009", "Re -1.357 -2.428 -0.009", "Re -2.781 0.039 -0.009", "Re 1.424 2.389 -0.009", "Re 2.781 0.039 -0.009", "Re 2.764 -1.601 2.225", "Re -0.005 3.194 2.225", "Re 2.764 -1.602 -2.230", "Re -0.005 3.194 -2.230", "Re -2.774 -1.602 2.226", "Re -2.777 -1.603 -2.231", "Re -0.002 -0.001 4.498", "Re -0.001 -0.001 -4.527", "Re -4.113 -2.375 -0.001", "Re 0.001 4.751 -0.002", "Re 4.115 -2.375 -0.002", "Re 2.753 3.183 -2.233", "Re 4.133 0.793 -2.233", "Re 1.376 -3.984 2.231", "Re -2.763 3.184 2.231", "Re 1.373 -3.985 -2.235", "Re -2.765 3.182 -2.235"]}, "run_times": ["r²SCAN relaxation of the perfect crystal, in the DFT code (2 atoms): 23 s on 8 vCPUs (AMD EPYC).", "r²SCAN relaxation of a fault, with single points of it and of the perfect crystal, in the DFT code (12 atoms): 305 s on 16 vCPUs (AMD EPYC).", "a search of a guest's sites and forms on the learned potential PET-MAD (144 atoms): 57 s on 16 vCPUs (Intel Xeon).", "r²SCAN runs of the wide cell without a guest, in the DFT code, 2 runs (144 atoms): 185 to 672 s each on 16 vCPUs (AMD EPYC, Intel Xeon).", "r²SCAN relaxation and single point of a guest at one site, in the DFT code, 5 runs (144 atoms): 2,517 to 4,454 s each on 16 vCPUs (AMD EPYC, Intel Xeon).", "PBEsol search for the perfect crystal's volume, in the DFT code (2 atoms): 11 s on 8 vCPUs (AMD EPYC).", "PBEsol single points on r²SCAN's structures, in the DFT code, 4 runs (144 atoms): 1,021 to 1,362 s each on 16 vCPUs (AMD EPYC, Intel Xeon).", "RPBE search for the perfect crystal's volume, in the DFT code (2 atoms): 14 s on 8 vCPUs (AMD EPYC).", "RPBE single points on r²SCAN's structures, in the DFT code, 4 runs (144 atoms): 1,057 to 3,557 s each on 16 vCPUs (AMD EPYC, Intel Xeon)."]}